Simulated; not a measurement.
{"formula": "TiW(PO4)3", "space_group": "R3c", "property": "altermagnetism and spin splitting", "method": {"name": "r²SCAN+U (U = 1.4 eV on Ti and 3 eV on W)", "program": "dft", "known_error": "Its classing of a given order agreed with a second analysis for all 137 antiferromagnets in our tests, and r²SCAN overstated the largest splitting by 40% in the one metal that we set against photoemission (Yang et al., arXiv:2405.12575)."}, "notes": ["These values belong to the calculated collinear order, which may well not be the real one, and another order would have others.", "In the calculated order, spins are opposed in all of the W–W pairs at 6.14 Å and in none at 8.65 Å. The real crystal's pattern can be another.", "A mean splitting is over a k-mesh with points where symmetry allows no splitting, which in our tests made it typically 5% too low, and can hide most of a small one.", "The remaining notes are on the crystal's structure and ground state.", "The gap in r²SCAN+U may be too narrow, but a U on Mo or W can also open a gap in a crystal that is really a metal.", "The magnetic orders were compared without spin–orbit coupling, which is strong on W, and can change which is lowest.", "r²SCAN+U can choose the wrong magnetic order, or give one to a crystal that really has none.", "A U can give moments to a compound with one d electron that really has none, as it does the metal SrVO₃, and VO₂, whose ions really pair."], "values": {"is_altermagnet": true, "largest_spin_moment_within_a_sphere_μB": 0.46, "wave_type": "g", "mean_splitting_in_the_top_1_eV_of_filled_states_eV": 0.0, "mean_splitting_in_the_bottom_1_eV_of_empty_states_eV": 0.007, "largest_splitting_in_those_filled_states_eV": 0.0, "is_clearly_below_other_sorts_of_order": false, "best_other_order_less_best_altermagnet_meV_per_magnetic_atom": 0.2}, "structure": {"cell": {"a": 8.646, "c": 21.452}, "sites": [["Ti", "6a", 0, 0, 0.0001], ["W", "6a", 0, 0, 0.2197], ["P", "18b", 0.0035, 0.2866, 0.1098], ["O", "18b", 0.0223, 0.1931, 0.0533], ["O", "18b", 0.0278, 0.1967, 0.7716], ["O", "18b", 0.1568, 0.4665, 0.8363], ["O", "18b", 0.1662, 0.4708, 0.1163]], "relaxed_in": "r²SCAN+U (U = 1.4 eV on Ti and 3 eV on W)", "starting_structure": "a calculated one from the Materials Project"}, "ground_state": {"method": "r²SCAN+U", "program": "dft", "energy_above_hull_meV_per_atom": 7, "magnetic_order": "antiferromagnetic"}, "notes_on_the_results": {"notes": ["It is an altermagnet, of g-wave type. No translation or inversion takes one spin's atoms to the other's, but a glide reflection does. So the two spins' bands are split, with a sign that changes across four surfaces through Γ. Of the orders that were searched, the best that isn't an altermagnet lies within 0.5 meV per W of it, which is too close to rank. That compares the best order of each sort on the structure and k-points of the search's rougher runs, and so leaves out what each gains by relaxing. An order that alternates from cell to cell is no altermagnet. For each of the 3 distinct ways to double the cell, the one that is most like this order was also run, with no atom moved from this order's own relaxed structure. The lowest of those, which alternates across the (012) planes, lies within 0.5 meV per W of it, which is too close to rank. The energy that is given for the best other order counts the lowest of the doubled cells too.", "The splittings leave out spin–orbit coupling, and are between each band and the same band of the other spin at its k-point. Bands are paired in order of energy, which understates a splitting where they cross. Spin–orbit coupling can quench or turn the moments of W, so the real order is unsure."]}, "run_times": {"this_property": ["r²SCAN+U single point, 4 runs (spin-polarised): from 25 s (34 atoms, 4×4×4 k-mesh) to 1.9 min (68 atoms, 32 k-points) on 16 vCPUs (AMD EPYC), summing to 4.6 min."]}}